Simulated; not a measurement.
{"formula": "V3Ge", "space_group": "P4/mmm", "property": "Bader charges", "method": {"name": "r²SCAN, with Bader's analysis of the density", "program": "our DFT code", "known_error": "In our tests on over 100 crystals, our DFT code's and VASP's mean charges of an element differed by 0.01 e in the median, and by about 0.3 e at most, in perchlorates, where our DFT code's match a calculation with all the electrons."}, "notes": ["Sites are numbered by element in the order of the structure's list, and are given only where an element's atoms differ by 0.05 e or more.", "A Bader charge is not an oxidation state: in a salt it's usually smaller, and in an alloy it also counts how the atoms share the space.", "Our own script averages the atoms' charges, and gives any maximum of the density on a bond between two like atoms of a non-metal or metalloid to those atoms.", "Electrons between the atoms, as in an electride, count as an atom's unless the density has a maximum there.", "The remaining notes are on the crystal's structure and ground state.", "r²SCAN can give a metal moments that are too large, or that the real one lacks, and can choose the wrong order."], "caution": "The crystal's structure or ground state is in some doubt; see the notes after the results.", "values": {"mean_charges_e": {"V": 0.43, "Ge": -1.29}, "charges_of_unlike_sites_e": {"V1": 0.36, "V2": 0.47}, "mean_basin_volumes_Å3": {"V": 11.9, "Ge": 18.1}}, "structure": {"cell": {"a": 4.032, "c": 3.304}, "sites": [["V", "1a", 0, 0, 0], ["V", "2e", 0, 0.5, 0.5], ["Ge", "1c", 0.5, 0.5, 0]], "relaxed_in": "r²SCAN", "starting_structure": "a calculated one from the Alexandria database"}, "ground_state": {"method": "r²SCAN", "program": "our DFT code", "energy_above_hull_meV_per_atom": 80, "magnetic_order": "antiferromagnetic"}, "notes_on_the_results": {"notes": ["The remaining notes are on the crystal's structure and ground state.", "The crystal lies 80 meV per atom above another structure of this formula, a measured one (COD 1538974) in space group Pm-3n."]}, "run_times": {"this_property": ["Our DFT code, r²SCAN single point with Bader charges (8 atoms, 1,960 k-points, spin-polarised): 30 s on 16 vCPUs (AMD EPYC)."]}}